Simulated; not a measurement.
{"formula": "YFeCuSi2", "space_group": "I-4m2", "property": "orbital make-up of the electronic states", "method": {"name": "r²SCAN, with Löwdin's projections of the states", "program": "our DFT code", "known_error": "In our tests on 61 crystals, our DFT code and VASP agreed within 0.05 eV on a centre and 1 point on a share nine times in ten, but another choice of orbitals often changes a share by 10 to 60% of itself, and typically moves a centre by 0.1 eV, or by 0.3 for an early metal's d and 0.7 for a metal's p."}, "notes": ["Our DFT code projects the states on free atoms' orbitals, made orthogonal by Löwdin's method, and our own script averages over energy, so counts and shares are approximate.", "A shell's centre is the mean energy of the middle 80% of its filled states, over all its element's atoms, and its marks are the means around their 10% and 90% points. Its count includes its share of the bonds, so a formally empty shell has one too.", "Energies are from the Fermi level, and states are counted down to −12 eV, or −17 for Y 4d and Si 3p. A shell may have gaps between its marks, so its centre is a mean and needn't be a level. Weight in a distant band can pull a mark far out, and the centre too.", "Densities of states are of both spins, and are converged to about 5%, except beside narrow peaks and in dips. Those at the Fermi level are averaged over about 0.1 eV, so beside a steep edge they take in its tail.", "The rest of the states lies in shells that aren't named, such as most elements' outer s, or in no orbital, as between the atoms. Most metals' empty p shells aren't projected on, so their neighbours' counts and shares take in part of that weight.", "The d shell of Y is wide enough to take in part of the neighbours' states, so its weight in the filled states and at the Fermi level can be too high.", "The remaining notes are on the crystal's structure and ground state.", "r²SCAN puts the magnetic metals Cr, Fe and Co too low in energy beside many of their compounds, so one that has been made can seem unstable, most of all where that element is among its competing phases.", "r²SCAN can give a metal moments that are too large, or that the real one lacks, and can choose the wrong order."], "values": {"filled_shells": {"Y 4d": {"electrons_per_atom": 2.3, "centre_eV": -2.79, "lower_mark_eV": -8.1, "upper_mark_eV": -0.4}, "Fe 3d": {"electrons_per_atom": 6.9, "centre_eV": -2.24, "lower_mark_eV": -4.1, "upper_mark_eV": -0.6}, "Cu 3d": {"electrons_per_atom": 9.7, "centre_eV": -3.97, "lower_mark_eV": -4.9, "upper_mark_eV": -2.6}, "Si 3p": {"electrons_per_atom": 3.2, "centre_eV": -3.58, "lower_mark_eV": -6.5, "upper_mark_eV": -1.1}}, "states_at_the_fermi_level_per_eV_per_atom": 0.41, "mean_states_per_eV_per_atom_in_ranges_from_the_fermi_level": {"−1.5 to 0 eV": 0.63, "−0.3 to 0 eV": 0.43, "0 to 0.3 eV": 0.39, "0 to 1.5 eV": 0.4}, "shares_at_the_fermi_level_percent": {"Fe 3d": 42, "Y 4d": 25, "Si 3p": 16, "Cu 3d": 4, "the rest": 13}, "states_at_the_fermi_level_per_eV_per_atom_of_its_element": {"Y 4d": 0.51, "Fe 3d": 0.86, "Cu 3d": 0.077, "Si 3p": 0.17}}, "structure": {"cell": {"a": 3.986, "c": 9.792}, "sites": [["Y", "2a", 0, 0, 0], ["Fe", "2c", 0, 0.5, 0.25], ["Cu", "2d", 0, 0.5, 0.75], ["Si", "4e", 0, 0, 0.3764]], "relaxed_in": "r²SCAN", "starting_structure": "a calculated one from the Open Quantum Materials Database"}, "ground_state": {"method": "r²SCAN", "program": "our DFT code", "energy_above_hull_meV_per_atom": 22, "magnetic_order": "antiferromagnetic"}, "notes_on_the_results": {"notes": ["Within 1.5 eV of the Fermi level the density of states, per eV and atom and averaged over about 0.1 eV, is highest (0.85) at −0.95 eV. Within 1.5 eV of the Fermi level it is lowest (0.29) at +0.85 eV."]}, "run_times": {"this_property": ["Our DFT code, r²SCAN single point with density of states (10 atoms, 7×7×7 k-mesh, 2,352-point k-mesh for the density of states, spin-polarised): 1.9 min on 16 vCPUs (AMD EPYC)."]}}